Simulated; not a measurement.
{"step": "SiBrCl2* → SiBrCl* + Cl*", "face": "TaSi₂(10-12)", "about": "Part of a network of reactions for the thermal atomic layer deposition of TaSi2 on itself. The slab was cut from the crystal at rev-vdW-DF2's lattice (a = 4.800, c = 6.586 Å), and is 7.6 Å thick, with its lowest 52% of atoms held and Si outermost. In rev-vdW-DF2 it had the lowest surface energy of 24 endings of 6 low-index faces that aren't polar, each in its smallest cell, at chemical potentials midway between those of the film's equilibria with its two neighbouring solids. In rev-vdW-DF2's tests of this slab with Cl, CO and an adatom, a finer k-mesh than the energies' moved an energy of adsorption by up to 0.009 eV (0.6%), a wider cell (where the site was the same) by 0.01 eV (0.7%), and more held layers by 0.06 eV (3.8%), where the percentages are of those energies' mean size.", "method": "Plane-wave PAW DFT in our DFT code. rev-vdW-DF2 made the structures and vibrations, from starts that learned potentials proposed, and r²SCAN+rVV10, optB88-vdW and RPBE are single points on those structures. optB88-vdW is close kin to rev-vdW-DF2, so their agreement shows little, and RPBE has no dispersion, so it binds large fragments too weakly. A star marks what is adsorbed. Each fragment is alone in its cell on a clean face, where a film that grows is crowded and rough. Energies are electronic, with no zero-point energy unless they say so. The slab is Ta27Si60, with its lowest 45 atoms held, in a cell of 1.53 nm² by 25 Å, with a dipole correction. Its k-mesh is 2×2 shifted for structures and 3×3 shifted for energies, which are extrapolated from a Gaussian smearing of 0.2 eV. Each energy had a search for lower electronic states. rev-vdW-DF2's also tested for a magnet, and the other methods have spin only where it found one. Wavenumbers are with the slab held still, so by the reduced mass the stretch of a bond to one of its atoms is too low, by up to about half where that atom is much the lighter. Reactants and products are each at their lowest found, and apart, from runs that aren't among those timed here. Atoms count as bonded within 1.22 times the sum of their covalent radii plus 0.1 Å, and hollows of different stacking aren't told apart.", "search": "The learned potential PET-MAD began 18 scans and 40 guesses with the bonds half made, and refined the lowest, which it also tried at 24 other places. Another learned potential climbed from 32 copies of the lowest tops. DFT tried 4 of the lowest paths, and a lower one may exist. Moves between sites and conformers are taken to be faster than the step. One calculator jumped between all these structures, which is the likely cause of any warning on its trajectory's energy.", "known_errors": ["Against 15 barriers of small molecules on Ru, Rh, Ir and NiAl, derived from measurements (three are those of functionals that match molecular beams, one of them RPBE), the mean absolute error was 0.41 eV (46% of the mean size) in rev-vdW-DF2, 0.50 (55%) in r²SCAN+rVV10, 0.35 (39%) in optB88-vdW and 0.16 (18%) in RPBE. On average rev-vdW-DF2 put the 7 from the gas 0.56 eV (77%) too low, the 5 splittings on the surface 0.29 eV (31%) too low and the 3 recombinations 0.28 eV (22%) too high. In rev-vdW-DF2, 29 differences between them of over 0.2 eV (0.87 on average) were 58% off, and 86% had the right sign. So rev-vdW-DF2 missed our pass mark (0.2 eV and 25%, with differences under 50% off and 85% right in sign). RPBE met it. Trends between faces are barely tested. No measured case had a halogen, a precursor or a large ligand, or was on Mo or a silicide.", "A random 162 steps were searched again on PET-MAD alone, about three times as hard and from another seed. In rev-vdW-DF2 its top was over 0.1 eV lower (about 14% of a typical barrier) in 24, and that much higher in 11. Only 10 of the lower ones were converged saddles that lead to the products, and those were at most 0.5 eV lower.", "As a test of the program alone, VASP made r²SCAN+rVV10 single points on the same structures for 1099 steps of smaller fragments without spin. Its barriers differed from our DFT code's by a mean 0.004 eV (0.6% of their mean size), and by at most 0.03."], "outcome": "The top is a saddle that was converged on DFT's forces, with a negative curvature along its mode. DFT relaxations from its two sides gave the structures before and after it. Those could stop at 0.05 eV/Å, so either may be a shelf and no true minimum.", "top_above_the_reactants_eV": {"rev-vdW-DF2": 0.13, "r²SCAN+rVV10": 0.09, "optB88-vdW": 0.13, "RPBE": 0.03, "range": "0.10 eV, of values near zero (0.04 eV without RPBE)"}, "reaction_energy_eV": {"rev-vdW-DF2": -0.18, "r²SCAN+rVV10": -0.33, "optB88-vdW": -0.17, "RPBE": -0.22, "range": "0.16 eV, 71% of their mean size (0.16 eV without RPBE)", "signs": "agree"}, "rates": {"about": "By transition-state theory, at kT/h over the highest in free energy of the top and the two sides, with no tunnelling, diffusion or count of equivalent paths. Where two fragments meet, a constant is per site, and is to be multiplied by both coverages. The adsorbate's atoms vibrate harmonically on a rigid slab, with imaginary modes and those under 50 cm⁻¹ raised to that, which understates the entropy of what is loosely bound.", "°C": [200, 300, 400], "forward": {"rev-vdW-DF2_zero_point_change_to_the_top_eV": -0.01, "rev-vdW-DF2_prefactor_over_the_top_at_300_°C_per_s": "2.9e+12", "log10_rate_constant_per_s": {"rev-vdW-DF2": [11.1, 11.4, 11.6], "r²SCAN+rVV10": [11.6, 11.7, 11.9], "optB88-vdW": [11.1, 11.4, 11.5], "RPBE": [12.2, 12.3, 12.3], "range": [1.1, 0.9, 0.8], "range_without_RPBE": [0.5, 0.3, 0.4]}}, "backward": {"rev-vdW-DF2_zero_point_change_to_the_top_eV": -0.01, "rev-vdW-DF2_prefactor_over_the_top_at_300_°C_per_s": "4.5e+12", "log10_rate_constant_per_s": {"rev-vdW-DF2": [9.4, 10.0, 10.4], "r²SCAN+rVV10": [8.3, 9.1, 9.6], "optB88-vdW": [9.5, 10.1, 10.5], "RPBE": [10.1, 10.6, 10.9], "range": [1.8, 1.5, 1.3], "range_without_RPBE": [1.2, 1.0, 0.9]}}}, "in_rev-vdW-DF2": {"apart": {"SiBrCl2*": "Si to 1 Ta; Br to 1 Ta", "Cl*": "Cl to 1 Si and 1 Ta", "SiBrCl*": "Si to 1 Si and 1 Ta"}, "along_the_path": {"before": {"eV_against_the_top_on_the_structures_mesh": -0.02, "parting_Cl1–Si2_Å": 2.3, "bonded": "Cl to 1 Si; Si to 1 Si and 1 Ta"}, "top": {"eV_against_the_top_on_the_structures_mesh": 0.0, "parting_Cl1–Si2_Å": 2.68, "bonded": "Cl to 1 Si; Si to 1 Si and 1 Ta"}, "after": {"eV_against_the_top_on_the_structures_mesh": -0.01, "parting_Cl1–Si2_Å": 3.13, "bonded": "Cl to 1 Si; Si to 1 Si and 1 Ta"}}, "at_the_top": {"bonds_to_the_slab_Å": {"Cl1–Si(s)": [2.21], "Si2–Ta(s)": [2.53], "Si2–Si(s)": [2.88]}, "own_bonds_Å": {"Cl1–Si2": 2.68, "Si2–Cl3": 2.08, "Si2–Br4": 2.26}, "bader_charge_e": -0.73, "bader_charges_e": {"Cl1": -0.69, "Si2": 1.3, "Cl3": -0.72, "Br4": -0.62}, "work_function_eV": {"clean": 4.94, "with_it": 5.11}, "d_band_centre_of_the_bonded_atoms_when_clean_eV": 0.62, "largest_move_of_a_slab_atom_Å": 0.14, "wavenumbers_cm-1": "26i 17 43 50 80 108 123 170 198 272 400 508", "structure_Å": "Cl1 0.00 0.00 2.17; Si2 -1.13 2.39 1.74; Cl3 -2.52 2.19 3.27; Br4 0.62 3.35 2.81; Si(s) -0.03 0.39 0.00; Ta(s) -1.60 2.34 -0.74"}}, "run_times": ["a search for a fragment's poses with the learned potential PET-MAD (91 atoms): 566 s on 16 vCPUs (AMD EPYC).", "a search for a step's saddles with the learned potential PET-MAD (91 atoms): 640 s on 16 vCPUs (AMD EPYC).", "rev-vdW-DF2 search for a saddle and its ends in our DFT code, with the learned potential PET-MAD choosing the steps, 2 runs (91 atoms): 550 to 1,460 s each on 16 vCPUs (AMD EPYC).", "rev-vdW-DF2 relaxation of a slab in our DFT code (87 atoms): 36 s on 16 vCPUs (AMD EPYC).", "rev-vdW-DF2 single point on a slab in our DFT code, with a search for lower electronic states, 3 runs (87 to 91 atoms): 24 to 381 s each on 16 vCPUs (AMD EPYC).", "r²SCAN+rVV10 single point on a slab in our DFT code, with a search for lower electronic states, 2 runs (87 to 91 atoms): 135 to 302 s each on 16 vCPUs (AMD EPYC).", "optB88-vdW single point on a slab in our DFT code, with a search for lower electronic states, 2 runs (87 to 91 atoms): 43 to 97 s each on 16 vCPUs (AMD EPYC).", "RPBE single point on a slab in our DFT code, with a search for lower electronic states, 2 runs (87 to 91 atoms): 48 to 104 s each on 16 vCPUs (AMD EPYC).", "searches for saddles and their ends with a learned potential, and not DFT (91 atoms): 19 s on one shared H100.", "rev-vdW-DF2 force constants of an adsorbate by finite differences in our DFT code (91 atoms): 491 s on 16 vCPUs (AMD EPYC)."]}